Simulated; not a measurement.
{"series": "Binding of L, with a charge of −1, to give Sn(II) with 1 × L, at a net charge of +1", "what_changes": "the ligand L", "about": "These values are gathered from the members' own records, and the series may have further members that aren't given here. A pair of members is compared in the methods that have both. The methods disagree on it if two put it in opposite orders, each by more than any stated margin, and it's otherwise too close to tell if one is within that margin. Signs are counted likewise. A percentage is null where the mean size is within the margin. Agreement between methods doesn't show that they're right.", "quantities": [{"quantity": "log₁₀ K of binding, with 12 outer waters", "methods_and_checks": ["Single points in def2-TZVPD and SMD water, with any CCSD(T) in a local approximation (DLPNO) and near its basis limit, on B3LYP-D4's structures and vibrations of the lowest forms that a learned potential proposed, at 25 °C. Any CCSD(T) has ωB97M-V's outer waters. All methods share their arrangements, which scatter by about 6 kJ/mol a solute, so small differences between members may be chance. Against 553 binding constants that were measured, or follow from measured constants, ωB97M-V's values with 12 outer waters were 2.5 powers of ten off on average (50% of their mean size), with a mean error of +1.8. The other methods' average misses were: PBE0-D3(BJ) 3.3, r²SCAN-D4 2.9, CCSD(T) 2.5 (on 131). Between like-charged cases that differ only in the ion or the ligand, the 2741 changes were off by 67% of their measured mean size, and 92% of the 1754 of a power of ten or more had the right sign. Within one oxidation state, the 2708 changes were off by 67% of their measured mean size, and 92% of the 1736 of a power of ten or more had the right sign. The check of ωB97M-V, whose marks were 2 powers of ten, 50% and 85%, was missed."], "members": [{"member": "1,2,4-triazole, as C₂H₂N₃⁻", "note": "[Sn(H₂O)₅]²⁺ + C₂H₂N₃⁻ ⇌ [Sn(C₂H₃N₃)(OH)(H₂O)₂]⁺ + 2 H₂O.", "ωB97M-V": 10.0, "PBE0-D3(BJ)": 10.6, "r²SCAN-D4": 10.2, "CCSD(T)": 11.5}, {"member": "5-aminotetrazolate, as CH₂N₅⁻", "note": "[Sn(H₂O)₅]²⁺ + CH₂N₅⁻ ⇌ [Sn(CH₃N₅)(OH)(H₂O)₂]⁺ + 2 H₂O.", "ωB97M-V": 3.3, "PBE0-D3(BJ)": 3.2, "r²SCAN-D4": 3.4, "CCSD(T)": 3.9}, {"member": "acetate, as C₂H₃O₂⁻", "note": "[Sn(H₂O)₅]²⁺ + C₂H₃O₂⁻ ⇌ [Sn(C₂H₃O₂)(H₂O)₃]⁺ + 2 H₂O.", "ωB97M-V": 3.8, "PBE0-D3(BJ)": 5.2, "r²SCAN-D4": 4.3}, {"member": "acetylacetonate, as C₅H₇O₂⁻", "note": "[Sn(H₂O)₅]²⁺ + C₅H₇O₂⁻ ⇌ [Sn(C₅H₇O₂)(H₂O)₂]⁺ + 3 H₂O.", "ωB97M-V": 8.4, "PBE0-D3(BJ)": 9.7, "r²SCAN-D4": 7.7, "CCSD(T)": 10.5}, {"member": "benzotriazole, as C₆H₄N₃⁻", "note": "[Sn(H₂O)₅]²⁺ + C₆H₄N₃⁻ ⇌ [Sn(C₆H₅N₃)(OH)(H₂O)₂]⁺ + 2 H₂O.", "ωB97M-V": 5.0, "PBE0-D3(BJ)": 4.8, "r²SCAN-D4": 5.1, "CCSD(T)": 6.1}, {"member": "chloride, as Cl⁻", "note": "[Sn(H₂O)₅]²⁺ + Cl⁻ ⇌ [SnCl(H₂O)₃]⁺ + 2 H₂O.", "ωB97M-V": 0.3, "PBE0-D3(BJ)": 1.9, "r²SCAN-D4": 0.8, "CCSD(T)": 2.9}, {"member": "fluoride, as F⁻", "note": "[Sn(H₂O)₅]²⁺ + F⁻ ⇌ [SnF(H₂O)₃]⁺ + 2 H₂O.", "ωB97M-V": 6.8, "PBE0-D3(BJ)": 7.2, "r²SCAN-D4": 6.6, "CCSD(T)": 9.5}, {"member": "glycinate, as C₂H₄NO₂⁻", "note": "[Sn(H₂O)₅]²⁺ + C₂H₄NO₂⁻ ⇌ [Sn(C₂H₄NO₂)(H₂O)₂]⁺ + 3 H₂O.", "ωB97M-V": 7.9, "PBE0-D3(BJ)": 9.1, "r²SCAN-D4": 7.5, "CCSD(T)": 10.8}, {"member": "imidazole, as C₃H₃N₂⁻", "note": "[Sn(H₂O)₅]²⁺ + C₃H₃N₂⁻ ⇌ [Sn(C₃H₄N₂)(OH)(H₂O)]⁺ + 3 H₂O.", "ωB97M-V": 17.5, "PBE0-D3(BJ)": 18.3, "r²SCAN-D4": 18.3, "CCSD(T)": 20.0}, {"member": "iodide, as I⁻", "note": "[Sn(H₂O)₅]²⁺ + I⁻ ⇌ [SnI(H₂O)₅]⁺. Its record lists a doubt.", "ωB97M-V": -1.8, "PBE0-D3(BJ)": -0.2, "r²SCAN-D4": -1.5, "CCSD(T)": -0.4}, {"member": "nitrate, as NO₃⁻", "note": "[Sn(H₂O)₅]²⁺ + NO₃⁻ ⇌ [Sn(NO₃)(H₂O)₃]⁺ + 2 H₂O.", "ωB97M-V": 1.0, "PBE0-D3(BJ)": 1.8, "r²SCAN-D4": 1.9}, {"member": "phosphate, as H₂PO₄⁻", "note": "[Sn(H₂O)₅]²⁺ + H₂PO₄⁻ ⇌ [Sn(H₂PO₄)(H₂O)₄]⁺ + H₂O.", "ωB97M-V": 1.8, "PBE0-D3(BJ)": 3.0, "r²SCAN-D4": 1.4, "CCSD(T)": 2.3}, {"member": "pyrazole, as C₃H₃N₂⁻", "note": "[Sn(H₂O)₅]²⁺ + C₃H₃N₂⁻ ⇌ [Sn(C₃H₄N₂)(OH)(H₂O)₂]⁺ + 2 H₂O.", "ωB97M-V": 14.2, "PBE0-D3(BJ)": 14.4, "r²SCAN-D4": 13.7, "CCSD(T)": 15.5}, {"member": "silicate, as H₃SiO₄⁻", "note": "[Sn(H₂O)₅]²⁺ + H₃SiO₄⁻ ⇌ [Sn(H₃SiO₄)(H₂O)₃]⁺ + 2 H₂O.", "ωB97M-V": 8.5, "PBE0-D3(BJ)": 8.6, "r²SCAN-D4": 7.3}], "agreement": {"margin": 0.5, "all methods": {"on_each_member's_sign": {"agree": 12, "disagree": 0, "too_close_to_tell": 2}, "on_each_pair's_order": {"agree": 82, "disagree": 1, "too_close_to_tell": 8}}, "PBE0-D3(BJ) against ωB97M-V": {"on_each_member's_sign": {"agree": 12, "disagree": 0, "too_close_to_tell": 2}, "on_each_pair's_order": {"agree": 84, "disagree": 0, "too_close_to_tell": 7}, "mean_difference": 0.779, "mean_absolute_difference_as_percent_of_the_mean_size": 12.7, "mean_absolute_difference_in_changes_between_members_as_percent_of_their_mean_size": 11.8}, "r²SCAN-D4 against ωB97M-V": {"on_each_member's_sign": {"agree": 13, "disagree": 0, "too_close_to_tell": 1}, "on_each_pair's_order": {"agree": 86, "disagree": 0, "too_close_to_tell": 5}, "mean_difference": 0.0, "mean_absolute_difference_as_percent_of_the_mean_size": 7.5, "mean_absolute_difference_in_changes_between_members_as_percent_of_their_mean_size": 11.2}, "CCSD(T) against ωB97M-V": {"on_each_member's_sign": {"agree": 9, "disagree": 0, "too_close_to_tell": 2}, "on_each_pair's_order": {"agree": 53, "disagree": 1, "too_close_to_tell": 1}, "mean_difference": 1.75, "mean_absolute_difference_as_percent_of_the_mean_size": 24.9, "mean_absolute_difference_in_changes_between_members_as_percent_of_their_mean_size": 14.8}}}, {"quantity": "log₁₀ K of binding, with no outer waters", "methods_and_checks": ["Single points in def2-TZVPD and SMD water, with any CCSD(T) in a local approximation (DLPNO) and near its basis limit, on B3LYP-D4's structures and vibrations of the lowest forms that a learned potential proposed, at 25 °C. Each species' form was chosen by ωB97M-V, allowing for outer waters, and so needn't be its lowest without them, or in another method. Against 553 binding constants that were measured, or follow from measured constants, ωB97M-V's values with no outer waters were 9.3 powers of ten off on average (185% of their mean size), with a mean error of +9.3. The other methods' average misses were: PBE0-D3(BJ) 10.0, r²SCAN-D4 10.1, LC-ωPBE-D3(BJ) 10.4, CCSD(T) 9.1 (on 188). Between like-charged cases that differ only in the ion or the ligand, the 2741 changes were off by 121% of their measured mean size, and 93% of the 1754 of a power of ten or more had the right sign. Within one oxidation state, the 2708 changes were off by 120% of their measured mean size, and 93% of the 1736 of a power of ten or more had the right sign. The check of ωB97M-V, whose marks were 2 powers of ten, 50% and 85%, was missed."], "members": [{"member": "1,2,4-triazole, as C₂H₂N₃⁻", "note": "[Sn(H₂O)₅]²⁺ + C₂H₂N₃⁻ ⇌ [Sn(C₂H₃N₃)(OH)(H₂O)₂]⁺ + 2 H₂O.", "ωB97M-V": 15.2, "PBE0-D3(BJ)": 16.4, "r²SCAN-D4": 15.9, "LC-ωPBE-D3(BJ)": 18.2, "CCSD(T)": 16.7}, {"member": "5-aminotetrazolate, as CH₂N₅⁻", "note": "[Sn(H₂O)₅]²⁺ + CH₂N₅⁻ ⇌ [Sn(CH₃N₅)(OH)(H₂O)₂]⁺ + 2 H₂O.", "ωB97M-V": 10.9, "PBE0-D3(BJ)": 12.6, "r²SCAN-D4": 12.1, "LC-ωPBE-D3(BJ)": 14.1, "CCSD(T)": 11.4}, {"member": "acetate, as C₂H₃O₂⁻", "note": "[Sn(H₂O)₅]²⁺ + C₂H₃O₂⁻ ⇌ [Sn(C₂H₄O₂)(OH)(H₂O)₂]⁺ + 2 H₂O.", "ωB97M-V": 10.3, "PBE0-D3(BJ)": 10.8, "r²SCAN-D4": 11.1, "LC-ωPBE-D3(BJ)": 11.4, "CCSD(T)": 11.8}, {"member": "acetylacetonate, as C₅H₇O₂⁻", "note": "[Sn(H₂O)₅]²⁺ + C₅H₇O₂⁻ ⇌ [Sn(C₅H₇O₂)(H₂O)₂]⁺ + 3 H₂O.", "ωB97M-V": 21.1, "PBE0-D3(BJ)": 20.9, "r²SCAN-D4": 20.2, "LC-ωPBE-D3(BJ)": 22.8, "CCSD(T)": 23.1}, {"member": "benzotriazole, as C₆H₄N₃⁻", "note": "[Sn(H₂O)₅]²⁺ + C₆H₄N₃⁻ ⇌ [Sn(C₆H₅N₃)(OH)(H₂O)₂]⁺ + 2 H₂O.", "ωB97M-V": 10.4, "PBE0-D3(BJ)": 11.8, "r²SCAN-D4": 11.2, "LC-ωPBE-D3(BJ)": 13.2, "CCSD(T)": 11.5}, {"member": "chloride, as Cl⁻", "note": "[Sn(H₂O)₅]²⁺ + Cl⁻ ⇌ [SnCl(H₂O)₃]⁺ + 2 H₂O.", "ωB97M-V": 13.0, "PBE0-D3(BJ)": 14.1, "r²SCAN-D4": 13.5, "LC-ωPBE-D3(BJ)": 14.4, "CCSD(T)": 15.7}, {"member": "fluoride, as F⁻", "note": "[Sn(H₂O)₅]²⁺ + F⁻ ⇌ [SnF(H₂O)₃]⁺ + 2 H₂O.", "ωB97M-V": 22.5, "PBE0-D3(BJ)": 22.3, "r²SCAN-D4": 23.3, "LC-ωPBE-D3(BJ)": 22.6, "CCSD(T)": 25.2}, {"member": "glycinate, as C₂H₄NO₂⁻", "note": "[Sn(H₂O)₅]²⁺ + C₂H₄NO₂⁻ ⇌ [Sn(C₂H₄NO₂)(H₂O)₂]⁺ + 3 H₂O.", "ωB97M-V": 17.5, "PBE0-D3(BJ)": 18.3, "r²SCAN-D4": 17.4, "LC-ωPBE-D3(BJ)": 19.7, "CCSD(T)": 20.3}, {"member": "imidazole, as C₃H₃N₂⁻", "note": "[Sn(H₂O)₅]²⁺ + C₃H₃N₂⁻ ⇌ [Sn(C₃H₄N₂)(OH)(H₂O)]⁺ + 3 H₂O.", "ωB97M-V": 23.0, "PBE0-D3(BJ)": 24.0, "r²SCAN-D4": 23.0, "LC-ωPBE-D3(BJ)": 26.8, "CCSD(T)": 25.4}, {"member": "iodide, as I⁻", "note": "[Sn(H₂O)₅]²⁺ + I⁻ ⇌ [SnI(H₂O)₅]⁺. Its record lists a doubt.", "ωB97M-V": 3.5, "PBE0-D3(BJ)": 5.4, "r²SCAN-D4": 4.5, "LC-ωPBE-D3(BJ)": 4.2, "CCSD(T)": 4.8}, {"member": "nitrate, as NO₃⁻", "note": "[Sn(H₂O)₅]²⁺ + NO₃⁻ ⇌ [Sn(NO₃)(H₂O)₃]⁺ + 2 H₂O.", "ωB97M-V": 3.7, "PBE0-D3(BJ)": 3.4, "r²SCAN-D4": 3.9, "LC-ωPBE-D3(BJ)": 3.9, "CCSD(T)": 5.9}, {"member": "phosphate, as H₂PO₄⁻", "note": "[Sn(H₂O)₅]²⁺ + H₂PO₄⁻ ⇌ [Sn(H₂PO₄)(H₂O)₄]⁺ + H₂O.", "ωB97M-V": 7.9, "PBE0-D3(BJ)": 8.6, "r²SCAN-D4": 8.3, "LC-ωPBE-D3(BJ)": 8.4, "CCSD(T)": 8.5}, {"member": "pyrazole, as C₃H₃N₂⁻", "note": "[Sn(H₂O)₅]²⁺ + C₃H₃N₂⁻ ⇌ [Sn(C₃H₄N₂)(OH)(H₂O)₂]⁺ + 2 H₂O.", "ωB97M-V": 22.5, "PBE0-D3(BJ)": 23.5, "r²SCAN-D4": 22.8, "LC-ωPBE-D3(BJ)": 25.8, "CCSD(T)": 23.8}, {"member": "silicate, as H₃SiO₄⁻", "note": "[Sn(H₂O)₅]²⁺ + H₃SiO₄⁻ ⇌ [Sn(H₃SiO₄)(H₂O)₄]⁺ + H₂O.", "ωB97M-V": 15.6, "PBE0-D3(BJ)": 16.2, "r²SCAN-D4": 16.0, "LC-ωPBE-D3(BJ)": 16.6, "CCSD(T)": 16.9}], "agreement": {"margin": 0.5, "all methods": {"on_each_member's_sign": {"agree": 14, "disagree": 0}, "on_each_pair's_order": {"agree": 81, "disagree": 2, "too_close_to_tell": 8}}, "PBE0-D3(BJ) against ωB97M-V": {"on_each_member's_sign": {"agree": 14, "disagree": 0}, "on_each_pair's_order": {"agree": 84, "disagree": 0, "too_close_to_tell": 7}, "mean_difference": 0.8, "mean_absolute_difference_as_percent_of_the_mean_size": 6.4, "mean_absolute_difference_in_changes_between_members_as_percent_of_their_mean_size": 10.1}, "r²SCAN-D4 against ωB97M-V": {"on_each_member's_sign": {"agree": 14, "disagree": 0}, "on_each_pair's_order": {"agree": 84, "disagree": 0, "too_close_to_tell": 7}, "mean_difference": 0.436, "mean_absolute_difference_as_percent_of_the_mean_size": 4.1, "mean_absolute_difference_in_changes_between_members_as_percent_of_their_mean_size": 7.6}, "LC-ωPBE-D3(BJ) against ωB97M-V": {"on_each_member's_sign": {"agree": 14, "disagree": 0}, "on_each_pair's_order": {"agree": 82, "disagree": 0, "too_close_to_tell": 9}, "mean_difference": 1.79, "mean_absolute_difference_as_percent_of_the_mean_size": 12.7, "mean_absolute_difference_in_changes_between_members_as_percent_of_their_mean_size": 18.8}, "CCSD(T) against ωB97M-V": {"on_each_member's_sign": {"agree": 14, "disagree": 0}, "on_each_pair's_order": {"agree": 83, "disagree": 0, "too_close_to_tell": 8}, "mean_difference": 1.71, "mean_absolute_difference_as_percent_of_the_mean_size": 12.1, "mean_absolute_difference_in_changes_between_members_as_percent_of_their_mean_size": 11.4}}}, {"quantity": "the product's shortest bond from the centre to that ligand, in Å", "methods_and_checks": ["B3LYP-D4 in C-PCM water, with no outer waters. Each species' form was chosen by ωB97M-V, allowing for outer waters, and so needn't be its lowest without them, or in another method."], "members": [{"member": "1,2,4-triazole, as C₂H₂N₃⁻", "note": "In [Sn(C₂H₃N₃)(OH)(H₂O)₂]⁺.", "B3LYP-D4": 2.382}, {"member": "5-aminotetrazolate, as CH₂N₅⁻", "note": "In [Sn(CH₃N₅)(OH)(H₂O)₂]⁺.", "B3LYP-D4": 2.315}, {"member": "acetate, as C₂H₃O₂⁻", "note": "In [Sn(C₂H₄O₂)(OH)(H₂O)₂]⁺.", "B3LYP-D4": 2.457}, {"member": "acetylacetonate, as C₅H₇O₂⁻", "note": "In [Sn(C₅H₇O₂)(H₂O)₂]⁺.", "B3LYP-D4": 2.163}, {"member": "benzotriazole, as C₆H₄N₃⁻", "note": "In [Sn(C₆H₅N₃)(OH)(H₂O)₂]⁺.", "B3LYP-D4": 2.452}, {"member": "chloride, as Cl⁻", "note": "In [SnCl(H₂O)₃]⁺.", "B3LYP-D4": 2.499}, {"member": "fluoride, as F⁻", "note": "In [SnF(H₂O)₃]⁺.", "B3LYP-D4": 2.04}, {"member": "glycinate, as C₂H₄NO₂⁻", "note": "In [Sn(C₂H₄NO₂)(H₂O)₂]⁺.", "B3LYP-D4": 2.23}, {"member": "imidazole, as C₃H₃N₂⁻", "note": "In [Sn(C₃H₄N₂)(OH)(H₂O)]⁺.", "B3LYP-D4": 2.263}, {"member": "iodide, as I⁻", "note": "In [SnI(H₂O)₅]⁺.", "B3LYP-D4": 2.928}, {"member": "nitrate, as NO₃⁻", "note": "In [Sn(NO₃)(H₂O)₃]⁺.", "B3LYP-D4": 2.296}, {"member": "phosphate, as H₂PO₄⁻", "note": "In [Sn(H₂PO₄)(H₂O)₄]⁺.", "B3LYP-D4": 2.188}, {"member": "pyrazole, as C₃H₃N₂⁻", "note": "In [Sn(C₃H₄N₂)(OH)(H₂O)₂]⁺.", "B3LYP-D4": 2.292}, {"member": "silicate, as H₃SiO₄⁻", "note": "In [Sn(H₃SiO₄)(H₂O)₄]⁺.", "B3LYP-D4": 2.11}]}]}